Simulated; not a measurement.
{"formula": "Co4ZnGa5", "space_group": "P4/mmm", "property": "Bader charges", "method": {"name": "r²SCAN, with Bader's analysis of the density", "program": "our DFT code", "known_error": "In our tests on over 100 crystals, our DFT code's and VASP's mean charges of an element differed by 0.01 e in the median, and by about 0.3 e at most, in perchlorates, where our DFT code's match a calculation with all the electrons."}, "notes": ["Sites are numbered by element in the order of the structure's list, and are given only where an element's atoms differ by 0.05 e or more.", "A Bader charge is not an oxidation state: in a salt it's usually smaller, and in an alloy it also counts how the atoms share the space.", "Our own script averages the atoms' charges, and gives any maximum of the density on a bond between two like atoms of a non-metal or metalloid to those atoms.", "Electrons between the atoms, as in an electride, count as an atom's unless the density has a maximum there.", "The remaining notes are on the crystal's structure and ground state.", "r²SCAN puts the magnetic metals Cr, Fe and Co too low in energy beside many of their compounds, so one that has been made can seem unstable, most of all where that element is among its competing phases.", "r²SCAN can give a metal moments that are too large, or that the real one lacks, and can choose the wrong order."], "caution": "The crystal's structure or ground state is in some doubt; see the notes after the results.", "values": {"mean_charges_e": {"Co": -0.31, "Zn": 0.04, "Ga": 0.24}, "charges_of_unlike_sites_e": {"Ga1": 0.31, "Ga2": 0.14, "Ga3": 0.31}, "mean_basin_volumes_Å3": {"Co": 12.1, "Zn": 13.5, "Ga": 12.3}}, "structure": {"cell": {"a": 2.933, "c": 14.385}, "sites": [["Co", "2g", 0, 0, 0.2079], ["Co", "2g", 0, 0, 0.4039], ["Zn", "1a", 0, 0, 0], ["Ga", "1d", 0.5, 0.5, 0.5], ["Ga", "2h", 0.5, 0.5, 0.1182], ["Ga", "2h", 0.5, 0.5, 0.3084]], "relaxed_in": "r²SCAN", "starting_structure": "a calculated one from the Alexandria database"}, "ground_state": {"method": "r²SCAN", "program": "our DFT code", "energy_above_hull_meV_per_atom": 89, "magnetic_order": "antiferromagnetic"}, "notes_on_the_results": {"notes": ["The remaining notes are on the crystal's structure and ground state.", "The crystal's relaxation moved far from the starting structure."]}, "run_times": {"this_property": ["Our DFT code, r²SCAN single point with Bader charges (10 atoms, 864 k-points, spin-polarised): 46 s on 16 vCPUs (AMD EPYC)."]}}